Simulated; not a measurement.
{"formula": "NiS3O9", "space_group": "Cc", "property": "spontaneous polarisation and its reversal", "method": {"name": "r²SCAN+U (U = 2.4 eV on Ni), by the Berry phase along a path from a relaxed non-polar structure, at 0 K", "program": "The DFT code, with our own scripts for that structure, the path, the branch and the barrier", "known_error": "In our tests on 22 ferroelectric phases, the polarisation at 0 K was typically 28% from the one measured at finite temperature and usually too high, by half or more in all five with barriers under 5 meV per atom. At worst it was 6.6 times the measured one in SrBi₂Ta₂O₉ and 3.5 times in Sn₂P₂S₆, or 1.9 and 2.3 times other published values, which we took up only after seeing those misses. No measurement tests the barrier or the field."}, "notes": ["The polarisation by this route is the change from the reference, a non-polar structure halfway to the reversed crystal, on the one branch that the Berry phase follows over 10 points of a path from there to the crystal, which are interpolated and not relaxed. It is the charge that this route carries, and one that moves other atoms, or turns whole molecules, can give another size or the opposite sign.", "The components add as vectors along the cell's oblique axes, and so aren't projections.", "The reference was relaxed with its symmetry held, and is given with its own axes, origin and order of sites.", "The ideal field comes from the path's steepest slope of the energy against the polarisation, with the whole crystal turning over at once. Real crystals switch at far lower fields, by moving the walls between domains, if they don't break down first.", "The search went on to far references, which take a large shear, or a shift of over 1.2 Å for some atom or 0.56 Å as a root mean square.", "Of six far references that were found, DFT was given only the two that a learned potential, PET-OMat, chose after relaxing each itself. No value here is the potential's.", "References were sought only in the crystal's primitive cell. An antipolar order that needs a larger cell wasn't tried, and could lie far lower, even below the crystal.", "The remaining notes are on the crystal's structure and ground state.", "In our tests on oxides of divalent Mn or Ni, the gap in r²SCAN with a U was mostly too narrow, by up to 1.8 eV.", "r²SCAN+U can choose the wrong magnetic order, or give one to a crystal that really has none."], "caution": "Some of these results are doubtful; see the notes after them.", "structure": {"cell": {"a": 13.49, "b": 7.14, "c": 9.301, "beta": 126.18}, "sites": [["Ni", "4a", 0, 0.2507, 0], ["S", "4a", 0.1162, 0.435, 0.81], ["S", "4a", 0.2242, -0.034, 0.8054], ["S", "4a", 0.3537, 0.4674, 0.6361], ["O", "4a", 0.0817, 0.2849, 0.6876], ["O", "4a", 0.061, 0.4341, 0.9056], ["O", "4a", 0.1088, 0.3771, 0.2413], ["O", "4a", 0.1651, 0.0857, 0.1205], ["O", "4a", 0.2625, 0.4004, 0.9569], ["O", "4a", 0.2843, 0.3096, 0.6241], ["O", "4a", 0.3558, 0.0635, 0.4207], ["O", "4a", 0.3892, 0.4, 0.277], ["O", "4a", 0.4547, 0.4273, 0.6246]], "relaxed_in": "r²SCAN+U (U = 2.4 eV on Ni)", "starting_structure": "a calculated one from the Alexandria database"}, "values": {"spontaneous_polarisation_μC_per_cm2": null, "switching_barrier_upper_bound_meV_per_atom": 66.8, "polar_well_depth_upper_bound_meV_per_atom": 51.1, "ideal_switching_field_upper_bound_MV_per_cm": 256, "polarisation_by_this_route_μC_per_cm2": 6.0, "its_components_along_the_axes_μC_per_cm2": {"a": -0.8, "c": 5.5}, "quanta_between_branches_μC_per_cm2": {"a": 59.8, "c": 41.2}, "shifts_along_the_polarisation_Å": {"Ni": 0.06, "S1": -0.3, "S2": 0.81, "S3": 0.19, "O1": -0.39, "O2": -0.23, "O3": -0.22, "O4": 0.05, "O5": -0.46, "O6": -0.01, "O7": 0.25, "O8": 0.53, "O9": 0.48}, "reference_band_gap_eV": 2.32, "reference_energy_above_the_crystal_meV_per_atom": 51.1, "reference_structure": {"space_group": "C2/c", "cell": {"a": 14.606, "b": 6.83, "c": 9.589, "beta": 127.76}, "sites": [["Ni", "4c", 0.25, 0.25, 0], ["S", "4e", 0, 0.453, 0.25], ["S", "8f", 0.1349, 0.0306, 0.1528], ["O", "4a", 0, 0, 0], ["O", "8f", 0.0975, 0.4341, 0.8917], ["O", "8f", 0.1455, 0.2068, 0.2419], ["O", "8f", 0.1663, 0.1502, 0.7531], ["O", "8f", 0.1837, 0.0355, 0.0581]]}}, "ground_state": {"method": "r²SCAN+U", "program": "dft", "energy_above_hull_meV_per_atom": 43, "magnetic_order": "antiferromagnetic"}, "notes_on_the_results": {"notes": ["The polarisation is given as this route's and not as the crystal's, since the route carries so little charge for its barrier that a field is unlikely to drive it.", "The shifts of the crystal's sites run from the reference to the crystal, and are measured from the mean of the O atoms. The largest shift in any direction is 1.12 Å, of O.", "The path has a hump, 54% of the way from the crystal to the reference. It may be far smaller or absent on a better path, and another route could be easier. Without the hump, the barrier would be the reference's own height.", "The path has a gap at every point that was calculated.", "A far one, in space group C2/c, lies 291 meV per atom above the crystal. It gives no polarisation, since the electrons' state and its Berry phase couldn't be followed smoothly to it.", "The remaining notes are on the crystal's structure and ground state.", "The crystal's relaxation moved far from the starting structure."]}, "run_times": {"this_property": ["r²SCAN+U relaxation, 6 runs (26 atoms, spin-polarised): from 11 s (3×3×3 k-mesh, 2 steps) to 1.7 min (120 k-points, 2 steps) on 16 vCPUs (AMD EPYC), summing to 5.3 min.", "r²SCAN+U single point, 2 runs (26 atoms, 108 k-points, spin-polarised): 26 to 35 s each on 16 vCPUs (AMD EPYC).", "r²SCAN+U single point with band energies, 5 runs (26 atoms, 108 k-points, spin-polarised): from 39 s (bands at 30 k-points) to 77 s (bands at 124 k-points) on 16 vCPUs (AMD EPYC), summing to 4.4 min.", "r²SCAN+U single point with Berry-phase polarisation, 31 runs (26 atoms, 4×4×4 k-mesh, spin-polarised): 2.2 to 4.3 min each on 16 vCPUs, summing to 83 min.", "The learned potential PET-OMat, screening of polarisation-switching paths (26 atoms, 6 paths): 77 s on 4 vCPUs (Intel Xeon).", "r²SCAN+U relaxation, unconverged (26 atoms, 36 k-points, spin-polarised, 30 steps): 4.6 min on 16 vCPUs (AMD EPYC).", "r²SCAN+U single point with Berry-phase polarisation, with its SCF unconverged, 2 runs (26 atoms, 4×4×4 k-mesh, spin-polarised): 4.5 to 4.8 min each on 16 vCPUs (AMD EPYC).", "Together these used 29 vCPU-hours."]}}